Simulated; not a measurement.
{"formula": "AgAl6", "space_group": "R-3m", "property": "optical response and colour of a metal", "method": {"name": "r²SCAN", "program": "dft", "known_error": "In our tests on 21 metals, its reflectance near 633 nm missed the measured one by 4 percentage points in the median, but by 19 to 28 in copper, TiN and AuAl₂, and in an earlier test by 38 in VN."}, "notes": ["The spectrum is that of independent particles, without local fields or spin–orbit coupling. The free electrons' damping isn't calculated, but taken as 0.1 eV. The transitions between bands are smeared by 0.1 eV, and their lifetimes, which would smooth peaks and dips, are left out.", "A reflectance is a flat surface's at normal incidence, and the colour is that of its mirror reflection in daylight. They and ε are means over polarisations. The film is free-standing and has that mean ε, and the sunlight is AM1.5G. The sphere is far smaller than the wavelength, and a value for a range is a mean over photon energy.", "The lowest plasmon is taken as the first energy at which ε₁ rises through zero with an ε₂ under 2, or under 5 if that zero is sharp. The strongest peak of energy loss can lie far higher. Over 8 eV ε₁ often grazes zero, so the plasmon can be many eV wide, and another zero could have counted. Its energy hasn't been tested against measurement."], "structure": {"cell": {"a": 2.862, "c": 47.739}, "sites": [["Ag", "3a", 0, 0, 0], ["Al", "6c", 0, 0, 0.1427], ["Al", "6c", 0, 0, 0.2857], ["Al", "6c", 0, 0, 0.4284]], "relaxed_in": "r²SCAN", "starting_structure": "a calculated one from the Alexandria database"}, "values": {"unscreened_plasma_energy_of_free_electrons_eV": 8.61, "least_unscreened_plasma_energy_over_polarisations_eV": 7.94, "polarisation_of_plasmon_and_onset": "across c", "lowest_plasmon_eV": 15.68, "interband_onset_eV": null, "reflectance_percent": {"450 nm": 87, "550 nm": 87, "633 nm": 86, "650 nm": 86}, "permittivity_at_633_nm": {"ε1": -46, "ε2": 31}, "interband_ε2": {"0.5 eV": 248, "0.75 eV": 140, "1 eV": 92, "1.25 eV": 62, "1.5 eV": 42, "2 eV": 28, "3 eV": 8.8, "5 eV": 1.9}, "plasmonic_quality_−ε1/ε2_at_633_nm": 1.5, "colour_CIELAB": {"L*": 95, "a*": -1, "b*": 0, "C*": 1}, "sunlight_absorbed_by_an_opaque_piece_percent": 12, "daylight_through_a_10_nm_film_percent": 9, "width_of_hyperbolic_range_eV": 0.0, "absorption_of_a_small_sphere_in_water_um2_per_um3": {"400 to 700 nm": 3.8, "700 to 1350 nm": 1.0}, "mean_interband_ε2_from_800_to_2500_nm": 107}, "ground_state": {"method": "r²SCAN", "program": "dft", "energy_above_hull_meV_per_atom": 8, "magnetic_order": "none"}, "notes_on_the_results": {"notes": ["The free electrons' plasma energy is 8.61 eV (8.9 across c and 7.9 along c). The plasmon is given for light polarised across c, where the crystal conducts best. With the transitions between bands, the lowest plasmon lies at 15.68 eV, where that polarisation's ε₁ rises through zero and ε₂, with the free electrons' part, is 0.28.", "For light polarised across c, the ε₂ of the transitions between bands is already over 1 at 0.3 eV, the lowest energy that is looked at, so no onset is given. A clear window, in which it stays under 1 just above the plasmon, is looked for only where the plasmon lies under 5 eV.", "At 633 nm, depending on the polarisation, it reflects 87% across c and 83% along c, a contrast of 4 points.", "The absorption of a small sphere of it in water has no strong, clear peak between 0.5 and 5 eV, but rises to 45 μm² per μm³ by 5 eV. The sphere's plasmon needs ε₁ near −3.5 and a small ε₂."]}, "run_times": {"this_property": ["r²SCAN single point with independent-particle optics (7 atoms, 625 k-points, 35 empty bands): 3.4 min on 4 vCPUs (AMD EPYC)."]}}